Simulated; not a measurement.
{"formula": "Tl2Ag2TeS4", "space_group": "C2/m", "property": "relaxed structure and formation energy", "method": {"name": "r²SCAN", "program": "our DFT code", "known_error": "On compounds other than oxides and halides in our tests, it missed measured formation enthalpies by 0.06 eV per atom and volumes by 1.6% on average. Its competing phases and elements may have used any of our builds. Put on one zero, their energies agreed within 0.13 meV per atom in nine of ten, but about one magnetic run in fifty ended in another state."}, "notes": ["A learned potential took the relaxation's first steps, and DFT finished it. No distortion of lower symmetry was looked for, except any that an order of spins or orbitals brings, so the crystal may be unstable against one.", "The values with spin–orbit coupling rest on a further run, with no atom moved. All the others leave it out. In our tests on six compounds, our DFT code and VASP differed by 0.01 eV per atom on average in the coupling's effect on the formation energy.", "The hull is built from a list of measured and predicted phases of these elements, in the same method. Most of those were relaxed by a learned potential and then loosely by DFT, which in a few left the potential's cell as it was.", "In our tests the cohesive energies of 22 transition metals missed by 0.4 eV per atom on average, and a compound carries its elements' errors in proportion.", "Without spin–orbit coupling, which lowers free atoms of Tl, Pb, Bi and Po, the cohesive energy is too high.", "A label such as S1 counts that element's sites, in the structure's order.", "The formation energy is relative to hcp Tl, fcc Ag, trigonal Te and orthorhombic S₈.", "Our list of phases has no other structure of this formula, so none was compared.", "r²SCAN puts Cu's and Ag's filled d levels too high, so such a compound's gap is typically 0.6 to 1.1 eV too narrow, and can close."], "caution": "Some of these results are doubtful; see the notes after them.", "values": {"formation_energy_eV_per_atom": -0.166, "energy_above_hull_meV_per_atom": 69, "cohesive_energy_eV_per_atom": 2.83, "band_gap_eV": 0.28, "gap_is_direct": false, "least_direct_gap_eV": 0.39, "density_g_per_cm3": 6.76, "volume_Å3_per_atom": 24.03, "magnetic_order": "none", "formation_energy_with_spin_orbit_eV_per_atom": -0.128, "band_gap_with_spin_orbit_eV": 0.24, "least_direct_gap_with_spin_orbit_eV": 0.37, "dimensions_of_bonding": 3, "is_polar": false, "nearest_neighbours_Å": {"Ag–S": 2.54, "Te–S": 2.72, "Tl–S": 3.15}, "neighbours": {"Tl": "7 S at 3.15 to 3.66 Å and 3 Ag (2 at 3.49 and 1 at 3.52 Å)", "Ag": "4 S (1 at 2.54, 2 at 2.66 and 1 at 2.68 Å), 2 Ag at 2.79 Å and 3 Tl (2 at 3.49 and 1 at 3.52 Å) [AgS₄ tetrahedron, angles 99 to 121°]", "Te": "6 S (4 at 2.72 and 2 at 2.73 Å) [TeS₆ octahedron, angles 84 to 96°]", "S1": "3 Ag (2 at 2.66 and 1 at 2.68 Å), 1 Te at 2.73 Å and 3 Tl (1 at 3.15 and 2 at 3.19 Å)", "S2": "1 Ag at 2.54 Å, 2 Te at 2.72 Å and 4 Tl (2 at 3.31 and 2 at 3.66 Å)"}, "shortest_distances_of_other_pairs_Å": {"Tl–Te": 3.97}, "lowest_mixture_of_other_formulas": [{"formula": "Tl2TeS3", "space_group": "Pnma", "share_of_atoms": 0.556, "formation_energy_eV_per_atom": -0.284, "structure_is_from": "the Materials Project"}, {"formula": "TlAg5S3", "space_group": "P6_3/mcm", "share_of_atoms": 0.333, "formation_energy_eV_per_atom": -0.2, "structure_is_from": "our own calculations"}, {"formula": "Ag2TeS3", "space_group": "Cc", "share_of_atoms": 0.111, "formation_energy_eV_per_atom": -0.09, "structure_is_from": "the Materials Project"}], "energy_above_that_mixture_meV_per_atom": 69}, "structure": {"cell": {"a": 15.36, "b": 4.037, "c": 7.594, "beta": 113.26}, "sites": [["Tl", "4i", 0.1431, 0, 0.5647], ["Ag", "4i", 0.3175, 0, 0.0356], ["Te", "2a", 0, 0, 0], ["S", "4i", 0.1916, 0, 0.1985], ["S", "4i", 0.495, 0, 0.2365]], "relaxed_in": "r²SCAN", "before_relaxation": {"source": "a calculated one from the Alexandria database", "space_group": "C2/m", "cell": {"a": 15.416, "b": 4.07, "c": 7.66, "beta": 113.44}, "sites": [["Tl", "4i", 0.1433, 0, 0.5659], ["Ag", "4i", 0.3188, 0, 0.0337], ["Te", "2a", 0, 0, 0], ["S", "4i", 0.1923, 0, 0.1979], ["S", "4i", 0.4964, 0, 0.2356]]}}, "notes_on_the_results": {"notes": ["With a gap as narrow as this crystal's, r²SCAN can put the wrong valley lowest, as it does in Ge.", "Through its 7 S, Tl shares faces with 3 Tl and 1 Te, edges with 4 Tl, 3 Ag and 1 Te, and corners with 7 Ag and 6 Te. Through its 4 S, Ag shares edges with 3 Tl, 2 Ag and 2 Te, and corners with 7 Tl, 2 Ag (Ag–S–Ag 99°) and 1 Te. Through its 6 S, Te shares faces with 2 Tl, edges with 2 Tl, 4 Ag and 2 Te, and corners with 12 Tl and 2 Ag.", "No moments survive from a start with parallel spins.", "The band gap is indirect, from a point near k = (0.08, 0.08, 0) to the zone-boundary point k = (0, 0, 0.5). The least direct gap lies at the zone-boundary point k = (0, 0, 0.5). Here k is in the reciprocal axes of the conventional cell.", "Spin–orbit coupling changes the gap by at most a third, and on average narrows the direct gaps by under a third of the least one, so the bands are taken not to be inverted by it."]}, "run_times": {"relaxation_and_ground_state": ["The learned potential PET-MAD, first guess at the structure, which DFT may not use (9 atoms): 12 s on 4 vCPUs (Intel Xeon).", "Our DFT code, r²SCAN single point, 3 runs (9 atoms): from 11 s (60 k-points) to 19 s (192 k-points) on 4 vCPUs (Intel Xeon), summing to 45 s.", "Our DFT code, r²SCAN relaxation, 2 runs (9 atoms): 10 s (80 k-points, 8 steps) and 13 s (200 k-points, 2 steps) on 16 vCPUs (Intel Xeon).", "Our DFT code, r²SCAN single point with band energies (9 atoms, 108 k-points, bands at 175 k-points): 12 s on 16 vCPUs (Intel Xeon).", "Our DFT code, r²SCAN single point with band energies (9 atoms, 108 k-points, bands at 46 k-points): 28 s on 4 vCPUs (Intel Xeon).", "Our DFT code, r²SCAN+SOC single point with band energies, 2 runs (9 atoms, 60 k-points): 12 s (bands at 12 k-points) and 12 s (with a search for the band edges over many further k-points) on 16 vCPUs (Intel Xeon).", "Together these used 21 vCPU-minutes."]}}